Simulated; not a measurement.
{"formula": "MnRhIrAl", "space_group": "F-43m", "property": "Mössbauer parameters", "of": {"nucleus": "193Ir"}, "method": {"name": "r²SCAN", "program": "dft", "known_error": "These runs use the DFT code's usual PAW data, as the ground state did."}, "notes": ["The hyperfine field rests on the calculated magnetic order, leaves out its orbital and dipolar parts, which can be as large, and isn't given as a value. It has hardly been tested at this nucleus, and may be several times off.", "Spin–orbit coupling is left out, which can move the gradients at and beside Ir. In our tests it moved some heavy elements' by next to nothing, and Bi's in Bi₂Se₃ by over half.", "The gradients are those of the magnetic state, whose order, uneven filling of the orbitals or slight distortion can give a site a gradient or an asymmetry that the structure's symmetry forbids.", "The remaining notes are on the crystal's structure and ground state.", "r²SCAN can give a metal moments that are too large, or that the real one lacks, and can choose the wrong order."], "caution": "The crystal's structure or ground state is in some doubt; see the notes after the results.", "structure": {"cell": {"a": 6.022}, "sites": [["Mn", "4a", 0, 0, 0], ["Rh", "4c", 0.25, 0.25, 0.25], ["Ir", "4d", 0.75, 0.75, 0.75], ["Al", "4b", 0.5, 0.5, 0.5]], "relaxed_in": "r²SCAN", "starting_structure": "a calculated one from the Alexandria database"}, "values": {"sites": {"Ir": {"isomer_shift_mm_per_s": -0.14, "quadrupole_splitting_mm_per_s": 0.2, "Vzz_1e21_V_per_m2": 1.3, "asymmetry": 0, "Vzz_axis": "along ⟨111⟩ (along its bonds to Al and Mn)", "contact_hyperfine_field_T": null}}}, "ground_state": {"method": "r²SCAN", "program": "dft", "energy_above_hull_meV_per_atom": 20, "magnetic_order": "antiferromagnetic"}, "notes_on_the_results": {"notes": ["The parameters are for atoms at rest. Velocities are for the γ ray of 73 keV. The splitting has the sign of eQVzz, for the ground level's tabulated quadrupole moment Q of +751 mb (Stone, IAEA, INDC(NDS)-0833, 2021).", "At Ir, a coarser mesh of k-points changes the quadrupole splitting by 0.01 mm/s.", "At Ir the calculation gives a contact hyperfine field of size 20.2 T.", "By Löwdin's projections in the DFT code, Ir's d orbitals hold 8.20 electrons, and dxy + dx²−y² − (dxz + dyz)/2 − dz² is +0.02, with z along the axis of Vzz. These counts move charge from anions to cations, so they compare only between sites with like neighbours, and to about 0.03 electron. A positive imbalance makes Vzz more positive, but uneven p orbitals, which aren't counted, often outweigh it.", "The isomer shift is against Ir metal, from the density at the nucleus by a straight line that is fitted to the measured shifts of 7 sites. So few sites make the known error itself unsure, and five of them are complex ions, which we calculated in salts of our own choice.", "The structure's symmetry would allow no gradient at Ir, but the magnetic order, or a distortion too slight to be shown, breaks that symmetry.", "The remaining notes are on the crystal's structure and ground state.", "In its magnetic order, a distortion shifts atoms by up to 0.01 Å, which is averaged out in the structure that is given."]}, "run_times": {"this_property": ["r²SCAN single point with electric field gradients (8 atoms, 4,000 k-points, spin-polarised): 72 s on 16 vCPUs (Intel Xeon).", "r²SCAN single point with electric field gradients on a coarser k-mesh as a check (8 atoms, 1,728 k-points, spin-polarised): 2.3 min on 4 vCPUs (Intel Xeon).", "r²SCAN single point (8 atoms, 864 k-points, spin-polarised): 47 s on 4 vCPUs (AMD EPYC).", "Together these used 32 vCPU-minutes."]}}